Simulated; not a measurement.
{"formula": "NaTlInCl3", "space_group": "P2_1/m", "property": "effective masses", "method": {"name": "r²SCAN+rVV10 without spin–orbit coupling or phonons, as the bare bands' conductivity masses, averaged over each edge's carriers at 300 K", "program": "The DFT code and BoltzTraP2 26.3.1", "known_error": "In our tests against HSE06 with spin–orbit coupling, r²SCAN's mean masses were 8% off for the electrons of 12 semiconductors and 13% off for the holes of nine, which were mostly too light."}, "notes": ["A carrier's mass is the harmonic mean over directions.", "The distance to the next band is the least at one k-point, among the states within 0.1 eV of the edge.", "Spin–orbit coupling on its heavy atoms can change the masses markedly.", "The remaining notes are on the crystal's structure and ground state.", "Without spin–orbit coupling, the gap in r²SCAN+rVV10 of a halide of Tl or Pb is typically about 10% too narrow.", "With spin–orbit coupling a gap in r²SCAN+rVV10 is usually too narrow, so it needn't be nearer the real one than the gap without."], "structure": {"cell": {"a": 8.639, "b": 4.063, "c": 9.368, "beta": 97.17}, "sites": [["Na", "2e", 0.104, 0.25, 0.1608], ["Tl", "2e", 0.6238, 0.25, 0.1519], ["In", "2e", 0.6487, 0.25, 0.5083], ["Cl", "2e", 0.1188, 0.25, 0.8706], ["Cl", "2e", 0.1474, 0.25, 0.4523], ["Cl", "2e", 0.6609, 0.25, 0.796]], "relaxed_in": "r²SCAN+rVV10", "starting_structure": "a calculated one from the Alexandria database"}, "values": {"electron_mass_mₑ": 0.29, "electron_masses_by_direction_mₑ": {"along c": 0.1, "along b": 1.8, "normal to the bc plane": 15}, "electron_density_of_states_mass_mₑ": 1.0, "effective_density_of_conduction_states_at_300_K_per_cm3": 2.7e+19, "conduction_bottom_at": "Γ", "distance_to_the_next_conduction_band_eV": 0.8, "hole_mass_mₑ": 0.44, "hole_masses_by_direction_mₑ": {"at 2° from c": 0.17, "along b": 2.3, "at 2° from the normal to the bc plane": 2.7}, "hole_density_of_states_mass_mₑ": 1.5, "effective_density_of_valence_states_at_300_K_per_cm3": 4.4e+19, "valence_top_at": "Γ", "distance_to_the_next_valence_band_eV": 1.77}, "ground_state": {"method": "r²SCAN+rVV10", "program": "dft", "energy_above_hull_meV_per_atom": 68, "magnetic_order": "none"}, "run_times": {"this_property": ["r²SCAN+rVV10 single point with band energies, 6 runs (12 atoms, 36 k-points): from 6 s (bands at 48 k-points) to 22 s (bands at 320 k-points) on 16 vCPUs (Intel Xeon), summing to 89 s.", "r²SCAN+rVV10 single point with band energies (12 atoms, 36 k-points, bands at 1 k-point): 14 s on 4 vCPUs (Intel Xeon).", "BoltzTraP2, band interpolation and Boltzmann transport (12 atoms, 3 bands, 775 irreducible k-points): 20 s on 4 vCPUs (Intel Xeon).", "Together these used 26 vCPU-minutes."]}}